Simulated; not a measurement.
{"formula": "ZrTeS", "space_group": "Pm", "property": "orbital make-up of the electronic states", "method": {"name": "r²SCAN+rVV10, with Löwdin's projections of the states", "program": "our DFT code", "known_error": "In our tests on 61 crystals, our DFT code and VASP agreed within 0.05 eV on a centre and 1 point on a share nine times in ten, but another choice of orbitals often changes a share by 10 to 60% of itself, and typically moves a centre by 0.1 eV, or by 0.3 for an early metal's d and 0.7 for a metal's p."}, "notes": ["Our DFT code projects the states on free atoms' orbitals, made orthogonal by Löwdin's method, and our own script averages over energy, so counts and shares are approximate.", "A shell's centre is the mean energy of the middle 80% of its filled states, over all its element's atoms, and its marks are the means around their 10% and 90% points. Its count includes its share of the bonds, so a formally empty shell has one too.", "Energies are from the Fermi level, and states are counted down to −17 eV. A shell may have gaps between its marks, so its centre is a mean and needn't be a level. Weight in a distant band can pull a mark far out, and the centre too.", "Densities of states are of both spins, and are converged to about 5%, except beside narrow peaks and in dips. Those at the Fermi level are averaged over about 0.1 eV, so beside a steep edge they take in its tail.", "The rest of the states lies in shells that aren't named, such as most elements' outer s, or in no orbital, as between the atoms. Most metals' empty p shells aren't projected on, so their neighbours' counts and shares take in part of that weight.", "These states are calculated without spin–orbit coupling, which would split Te 5p."], "caution": "The crystal's structure or ground state is in some doubt; see the notes after the results.", "structure": {"cell": {"a": 6.621, "b": 3.428, "c": 6.828, "beta": 103.5}, "sites": [["Zr", "1a", 0, 0, 0], ["Zr", "1a", 0.4769, 0, 0.9999], ["Te", "1a", 0.6532, 0, 0.6384], ["Te", "1b", 0.1673, 0.5, 0.7103], ["S", "1b", 0.2842, 0.5, 0.1926], ["S", "1b", 0.7717, 0.5, 0.1372]], "relaxed_in": "r²SCAN+rVV10", "starting_structure": "a calculated one from the Alexandria database"}, "values": {"filled_shells": {"Zr 4d": {"electrons_per_atom": 2.9, "centre_eV": null, "lower_mark_eV": null, "upper_mark_eV": -0.7}, "Te 5s": {"electrons_per_atom": 1.8, "centre_eV": -11.06, "lower_mark_eV": -12.0, "upper_mark_eV": -7.5}, "Te 5p": {"electrons_per_atom": 4.2, "centre_eV": -2.61, "lower_mark_eV": -4.8, "upper_mark_eV": -0.9}, "S 3p": {"electrons_per_atom": 4.6, "centre_eV": -4.07, "lower_mark_eV": -5.6, "upper_mark_eV": -2.0}}, "states_at_the_fermi_level_per_eV_per_atom": 0.5, "mean_states_per_eV_per_atom_in_ranges_from_the_fermi_level": {"−1.5 to 0 eV": 0.43, "−0.3 to 0 eV": 0.39, "0 to 0.3 eV": 0.4, "0 to 1.5 eV": 0.43}, "shares_at_the_fermi_level_percent": {"Zr 4d": 56, "Te 5p": 27, "S 3p": 12, "Te 5s": 1, "the rest": 4}, "states_at_the_fermi_level_per_eV_per_atom_of_its_element": {"Zr 4d": 0.84, "Te 5s": 0.011, "Te 5p": 0.4, "S 3p": 0.18}}, "ground_state": {"method": "r²SCAN+rVV10", "program": "our DFT code", "energy_above_hull_meV_per_atom": 134, "magnetic_order": "none"}, "notes_on_the_results": {"notes": ["Part of Zr 4d lies far down, among the s bands, which pull its lower mark down to −9.2 eV, and can pull its centre too, which comes out at −3.36 eV, so neither is given as a value.", "Within 1.5 eV of the Fermi level the density of states, per eV and atom and averaged over about 0.1 eV, is highest (0.77) at the lower end of that range. Within 1.5 eV of the Fermi level it is lowest (0.20) at −0.35 eV.", "The remaining notes are on the crystal's structure and ground state.", "The crystal's relaxation began in space group P1 with 6 atoms in the primitive cell, and ended within 0.03 Å of the higher symmetry of space group Pm.", "Another structure of this formula, one built by analogy with a form of TiTeS, in space group P3m1, lies 127 meV per atom below the crystal."]}, "run_times": {"this_property": ["Our DFT code, r²SCAN+rVV10 single point with density of states (6 atoms, 360 k-points, 1,900-point k-mesh for the density of states): 74 s on 16 vCPUs (Intel Xeon)."]}}